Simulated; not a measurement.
{"formula": "MnPtS4", "space_group": "C2/m", "property": "magnetic ground state among collinear orders", "method": {"name": "r²SCAN+rVV10", "program": "dft", "known_error": "On insulators without a U in our tests, it told rightly whether a magnet has a net moment or is an antiferromagnet in 124 of 135, missed measured ordered moments by 0.4 μB on average, and gave an order to 9 of 22 that really have none. Its competing phases and elements may have used one too. Put on one zero, their energies agreed within 0.13 meV per atom in nine of ten, but about one magnetic run in fifty ended in another state."}, "notes": ["The moments are spins alone, and a site's is that within a sphere whose radius is about 0.4 of its atom's shortest bond.", "A label such as S1 counts that element's sites, in the structure's order.", "The values with spin–orbit coupling rest on a further run, with no atom moved and the spins started along c. All the others leave it out.", "Without a U, the gap in r²SCAN+rVV10 of a compound with moments on an open d shell can be several times too narrow."], "caution": "Some of these results are doubtful; see the notes after them.", "values": {"magnetic_order": "antiferromagnetic", "kind_of_order_is_decided_in_this_method": true, "net_moment_μB_per_formula_unit": 0.0, "site_moments_μB": {"Mn": [3.03, -3.03], "S1": [0.08, -0.08], "S2": [0.1, -0.1]}, "with_spin_orbit": {"sizes_of_spin_moments_μB": {"Mn": 3.03}}, "without_it_on_the_same_k_points": {"sizes_of_spin_moments_μB": {"Mn": 3.03}}, "list_of_orders": [{"order": "the ground state's order (spins opposed in none of the Mn–Mn pairs at 3.46 Å, all at 5.96 Å, all at 6.46 Å and none at 6.49 Å)", "energy_meV_per_magnetic_atom": -25}, {"order": "spins opposed in none of the Mn–Mn pairs at 3.46 Å, all at 5.96 Å, none at 6.46 Å and all at 6.49 Å", "energy_meV_per_magnetic_atom": -25}, {"order": "spins opposed in half of the Mn–Mn pairs at 3.46 Å, none at 5.96 Å, 1/4 at 6.46 Å and 1/4 at 6.49 Å", "energy_meV_per_magnetic_atom": -4.6}, {"order": "parallel spins", "energy_meV_per_magnetic_atom": 0}, {"order": "spins opposed in all of the Mn–Mn pairs at 3.46 Å, none at 5.96 Å, half at 6.46 Å and half at 6.49 Å", "energy_meV_per_magnetic_atom": 6.6}]}, "structure": {"cell": {"a": 12.449, "b": 3.458, "c": 5.957, "beta": 118.3}, "sites": [["Mn", "2a", 0, 0, 0], ["Pt", "2d", 0, 0.5, 0.5], ["S", "4i", 0.117, 0, 0.4457], ["S", "4i", 0.3829, 0, 0.0453]], "relaxed_in": "r²SCAN+rVV10", "starting_structure": "a calculated one from the Alexandria database"}, "ground_state": {"method": "r²SCAN+rVV10", "program": "dft", "energy_above_hull_meV_per_atom": 28}, "notes_on_the_results": {"notes": ["By their coarse meshes of k-points, the list's energies can be several meV off.", "Spins are parallel out to 3.46 Å, and opposed in all of the Mn–Mn pairs at 5.96 Å and in all at 6.46 Å.", "This is the lowest state found from 11 collinear starts. The list's distances and energies, per Mn, are from rougher runs with fewer k-points, on the structure relaxed from parallel spins. With the two compared states relaxed and with the full k-points, this state lies 25 meV per Mn below parallel spins. The list leaves out further states, from +1.0 up."]}}